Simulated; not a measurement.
{"formula": "Zr3MoAl8", "space_group": "R3m", "property": "orbital make-up of the electronic states", "method": {"name": "r²SCAN, with Löwdin's projections of the states", "program": "our DFT code", "known_error": "In our tests on 61 crystals, our DFT code and VASP agreed within 0.05 eV on a centre and 1 point on a share nine times in ten, but another choice of orbitals often changes a share by 10 to 60% of itself, and typically moves a centre by 0.1 eV, or by 0.3 for an early metal's d and 0.7 for a metal's p."}, "notes": ["Our DFT code projects the states on free atoms' orbitals, made orthogonal by Löwdin's method, and our own script averages over energy, so counts and shares are approximate.", "A shell's centre is the mean energy of the middle 80% of its filled states, over all its element's atoms, and its marks are the means around their 10% and 90% points. Its count includes its share of the bonds, so a formally empty shell has one too.", "Energies are from the Fermi level, and states are counted down to −17 eV. A shell may have gaps between its marks, so its centre is a mean and needn't be a level. Weight in a distant band can pull a mark far out, and the centre too.", "Densities of states are of both spins, and are converged to about 5%, except beside narrow peaks and in dips. Those at the Fermi level are averaged over about 0.1 eV, so beside a steep edge they take in its tail.", "The rest of the states lies in shells that aren't named, such as most elements' outer s, or in no orbital, as between the atoms. Most metals' empty p shells aren't projected on, so their neighbours' counts and shares take in part of that weight."], "structure": {"cell": {"a": 5.222, "c": 25.617}, "sites": [["Zr", "3a", 0, 0, 0], ["Zr", "3a", 0, 0, 0.1274], ["Zr", "3a", 0, 0, 0.5053], ["Mo", "3a", 0, 0, 0.6258], ["Al", "3a", 0, 0, 0.3144], ["Al", "3a", 0, 0, 0.815], ["Al", "9b", 0.1665, 0.8335, 0.397], ["Al", "9b", 0.166, 0.834, 0.8987]], "relaxed_in": "r²SCAN", "starting_structure": "a calculated one from the Alexandria database"}, "values": {"filled_shells": {"Zr 4d": {"electrons_per_atom": 3.2, "centre_eV": -2.08, "lower_mark_eV": -5.2, "upper_mark_eV": -0.4}, "Mo 4d": {"electrons_per_atom": 5.5, "centre_eV": -2.05, "lower_mark_eV": -4.4, "upper_mark_eV": -0.6}, "Al 3p": {"electrons_per_atom": 2.3, "centre_eV": -4.18, "lower_mark_eV": -8.4, "upper_mark_eV": -1.6}}, "states_at_the_fermi_level_per_eV_per_atom": 0.36, "mean_states_per_eV_per_atom_in_ranges_from_the_fermi_level": {"−1.5 to 0 eV": 0.44, "−0.3 to 0 eV": 0.4, "0 to 0.3 eV": 0.45, "0 to 1.5 eV": 0.61}, "shares_at_the_fermi_level_percent": {"Zr 4d": 50, "Mo 4d": 23, "Al 3p": 19, "the rest": 9}, "states_at_the_fermi_level_per_eV_per_atom_of_its_element": {"Zr 4d": 0.71, "Mo 4d": 0.97, "Al 3p": 0.1}}, "ground_state": {"method": "r²SCAN", "program": "our DFT code", "energy_above_hull_meV_per_atom": 92, "magnetic_order": "none"}, "notes_on_the_results": {"notes": ["Within 1.5 eV of the Fermi level the density of states, per eV and atom and averaged over about 0.1 eV, is highest (0.79) at −1.40 eV. Within 1.5 eV of the Fermi level it is lowest (0.22) at −0.45 eV."]}, "run_times": {"this_property": ["Our DFT code, r²SCAN single point with density of states (12 atoms, 8×8×8 k-mesh, 15×15×15 k-mesh for the density of states): 28 s on 16 vCPUs (AMD EPYC)."]}}